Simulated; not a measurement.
{"formula": "Ti2Nb3Zn2", "space_group": "C2/m", "property": "electric field gradients and quadrupole couplings", "method": {"name": "r²SCAN", "program": "dft", "known_error": "In our tests on 74 crystals, none a known magnet or with a U, 83 quadrupole couplings lay typically 10% from the measured ones, but small ones can be far off, and in four salts with nearly degenerate d orbitals Fe's Mössbauer splittings were mostly 1.6 to 3 times too large."}, "notes": ["The gradients are for atoms at rest. Vzz is the tensor's principal value of largest size. A coupling is the size of eQVzz/h, for the isotope's tabulated quadrupole moment Q (Stone, IAEA, INDC(NDS)-0833, 2021). A site's number counts its element's sites in the structure's order.", "The gradients are those of the magnetic state, whose order, uneven filling of the orbitals or slight distortion can give a site a gradient or an asymmetry that the structure's symmetry forbids. Where it makes a site's atoms differ, the largest is given. An NQR line leaves out the hyperfine field of that order, which would split it.", "The remaining notes are on the crystal's structure and ground state.", "r²SCAN can give a metal moments that are too large, or that the real one lacks, and can choose the wrong order."], "caution": "Some of these results are doubtful; see the notes after them.", "structure": {"cell": {"a": 18.488, "b": 4.462, "c": 2.828, "beta": 89.37}, "sites": [["Ti", "4i", 0.1539, 0, 0.5559], ["Nb", "2a", 0, 0, 0], ["Nb", "4i", 0.4257, 0, 0.7], ["Zn", "4i", 0.2871, 0, 0.0259]], "relaxed_in": "r²SCAN", "starting_structure": "a calculated one from the Alexandria database"}, "values": {"sites": {"Ti": {"Vzz_1e21_V_per_m2": -2.11, "asymmetry": 0.09, "isotope": "49Ti", "quadrupole_coupling_size_MHz": 12.6, "highest_NQR_line_MHz": 2.7}, "Nb1": {"Vzz_1e21_V_per_m2": -4.65, "asymmetry": 0.27, "Vzz_axis": "at 79° to its shortest bond (to Nb)", "isotope": "93Nb", "quadrupole_coupling_size_MHz": 36.0, "highest_NQR_line_MHz": 5.97}, "Nb2": {"Vzz_1e21_V_per_m2": -7.06, "asymmetry": 0.1, "Vzz_axis": "at 23° to its shortest bond (to Zn)", "isotope": "93Nb", "quadrupole_coupling_size_MHz": 54.6, "highest_NQR_line_MHz": 9.1}, "Zn": {"Vzz_1e21_V_per_m2": 3.72, "asymmetry": 0.56, "isotope": "67Zn", "quadrupole_coupling_size_MHz": 11.0, "highest_NQR_line_MHz": 3.12}}}, "ground_state": {"method": "r²SCAN", "program": "dft", "energy_above_hull_meV_per_atom": 70, "magnetic_order": "ferromagnetic", "kind_of_order_is_decided_in_this_method": false}, "notes_on_the_results": {"notes": ["By Löwdin's projections, Nb1's d orbitals hold 4.41 electrons, and dxy + dx²−y² − (dxz + dyz)/2 − dz² is +0.06, with z along the axis of Vzz; Nb2's d orbitals hold 4.56 electrons, and dxy + dx²−y² − (dxz + dyz)/2 − dz² is +0.05, with z along the axis of Vzz. These counts move charge from anions to cations, so they compare only between sites with like neighbours, and to about 0.03 electron. A positive imbalance makes Vzz more positive, but uneven p orbitals, which aren't counted, often outweigh it.", "At Ti and Zn, a coarser mesh of k-points may change the gradient by up to a quarter, or by 0.04 × 10²¹ V/m² where it is small.", "The remaining notes are on the crystal's structure and ground state.", "The magnetic order is undecided, since the lowest states are too close to rank with confidence."]}, "run_times": {"this_property": ["r²SCAN single point with electric field gradients, 2 runs (7 atoms, spin-polarised): 1.8 min (1,650 k-points) and 3.0 min (3,240 k-points) on 16 vCPUs (AMD EPYC).", "r²SCAN single point (7 atoms, 768 k-points, spin-polarised): 54 s on 16 vCPUs (AMD EPYC).", "Together these used 91 vCPU-minutes."]}}